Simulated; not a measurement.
{"film": "amorphous InGaZnO₄ of low density (5.24 g/cm³)", "defect": "one added H", "method": "Plane-wave PAW DFT in VASP 6.6.1, with the potentials In_d, Ga_d_GW, Zn, O and H, at 450 eV, in a periodic amorphous cell of about 72 metal atoms, made self-consistent at the one k-point (¼, ¼, ¼). Each run begins with a rough one in PBEsol, which in a charged cell gives a BRMIX warning, as it starts from neutral atoms. Every run is a single point at a structure that r²SCAN relaxed in our DFT code, in a cell that a learned potential had quenched. A defect's structure is a minimum from a search about one site. It needn't be the lowest there, nor its charge the stable one. The cell has one defect for about 100 O, and a uniform background cancels any charge. Its O are matched to the perfect film's by the least movement, which also names any vacant site, and a distance from the defect is from the nearest of that site and its H. r²SCAN and LAK are meta-GGAs, and HSE06 is a screened hybrid. A shift is a core electron's binding energy, as XPS sees it, less its element's mean in the perfect cell. An initial-state shift has no hole, and is that of the depth of r²SCAN's 1s level, for the metals too. A shift with the hole comes from the cost in total energy of taking an electron from one atom's O 1s, In 3d, Ga 2p or Zn 2p shell and out of the cell, while the valence electrons relax, without spin, and the atoms and the other core electrons are held. That cost less the 1s level's depth is set against its mean over eight O, or two atoms of that metal, drawn at random from the perfect cell, and the difference is added to the initial-state shift. A defect's cell is aligned with the perfect one on the levels of the half of the atoms that lie furthest from the defect. The atoms described are any hydroxyl's O, the nearest metal to any H on metal and, where electrons are trapped, the nearby metal or pair of metals whose spheres gain most s electrons in r²SCAN. Beside an H, those must also match the metals that hold the electrons in our DFT code. If that leaves no O or no metal, the most changed one is added, which is that within 4 Å whose 1s level the defect moves most, up or down. In, Ga and Zn count as bonded to O within 2.65, 2.35 and 2.5 Å, and to H within 2.45, 2.2 and 2.25, and H to O within 1.3.", "film's_making": "The film is modelled by 8 cubic, periodic and stoichiometric cells of 168 atoms, with no surface and no hydrogen of their own. A learned potential cooled each from a melt, at 10 K/ps from 1,900 to 700 K, in a swollen box that it then released, which left it less dense, with wider voids. r²SCAN relaxed the cells to zero pressure, though a cube keeps a shear stress of about 1 GPa, and aged them: it put a vacancy (neutral, and +2) or a proton at each O, or a hydride beside each metal atom, relaxed, undid that and relaxed again, and kept any form that was over 0.04 eV lower with no O–O or metal–metal bond. A wider search can still find lower ones. A sputtered or ALD film isn't made so, and its structure may differ.", "known_errors": "An initial-state shift can have the wrong sign beside a defect: in our first 450 or so defects, r²SCAN's hole added 0.4 to 1.0 eV at a hydroxyl, and took 0.3 to 1.0 eV from a metal with trapped electrons, 0.2 ± 0.1 from a hydride's metal and 0.1 ± 0.2 from an O beside a vacancy. Beside a charged defect that was alone, with no free carriers, the shifts would be roughly 0.2 eV higher for each positive charge and lower for each negative one, which can be 100% of them, and that isn't added. The few drawn atoms leave the zero of the shifts with a hole unsure by about 0.04 eV, or 8% of a shift of 0.5 eV. In five defects' cells, a cutoff of 600 eV or four k-points moved r²SCAN's shifts by at most 0.01 eV, or 2% of their mean size. Between gases, such shifts were within about 5% of those of PySCF with all electrons, though each metal had only two or three gases. No larger cell was tried, and no second code has repeated a film.", "lab_check": "Against hydroxyls' measured O 1s shifts in eight crystalline hydroxides and oxyhydroxides, r²SCAN's were 14% (0.16 eV) off on average, mostly too small, which passes our bar of 25%. LAK's and HSE06's were 12% off. In amorphous InGaZnO₄, ZnGa₂O₄ and ZnAl₂O₄, seven separations of O 1s from a metal's line, less the same in that metal's own oxide, were 92% (0.23 eV) off in r²SCAN, which misses that bar, though the sources themselves scatter by 0.1 to 0.3 eV. The shifts of metal–metal bonds in GaSe and InSe had the right sign and were 33% too small, but are too few for a test. No shift at a vacancy or a hydride was checked.", "series": "XPS shifts: added H atoms in amorphous InGaZnO₄ of low density (5.24 g/cm³)", "cell": {"name": "cell 6, site 159", "atoms_with_no_defect": "In24 Ga24 Zn24 O96", "side_Å": 13.49, "film's_density_g/cm³": 5.24}, "charge": "−1", "hydrogen_is": "H on metal", "atoms_within_4_Å_of_the_defect_or_described_below,_by_their_numbers_in_this_cell,_xyz_in_Å": "H 168: 0.00 0.00 0.00; Ga 43: -0.17 1.51 -0.38; O 159: 1.98 -1.30 -0.37; Ga 46: 0.61 -2.41 0.11; O 135: -0.94 2.10 1.33; In 21: -2.52 0.61 0.73; O 163: -1.88 1.60 -1.11; O 76: -0.05 -2.19 1.82; O 160: 1.23 2.30 -1.27; O 154: -0.52 -2.65 -1.31; O 98: -2.90 -1.10 -0.33; Ga 28: -1.98 -1.64 -1.83; O 146: 0.71 0.55 3.37; O 131: -2.40 -0.46 2.51; O 74: -1.50 -0.56 -3.22; Ga 45: -1.66 -2.11 2.64; O 119: 1.55 -0.42 -3.41; In 5: 3.26 1.94 -0.84; O 149: 3.59 1.16 1.17; Zn 51: -1.87 1.46 -3.17", "about_this_form": ["This form came from a search for H on metal, which usually isn't the lowest at this charge: in r²SCAN a hydroxyl beside a metal–metal bond is often lower."], "atoms": [{"line": "O 1s of atom 163", "is": "the most changed O within 4 Å", "neighbours_(and_how_many_O_each_metal_has)": "Ga at 1.86 Å (3 O), Zn at 2.06 Å (5 O), Zn at 2.16 Å (4 O), In at 2.19 Å (5 O)", "from_the_defect_Å": 2.7, "in_the_perfect_film": "Ga at 1.80 Å (4 O), Zn at 2.07 Å (5 O), In at 2.16 Å (5 O), Zn at 2.30 Å (4 O)", "moved_from_there_Å": 0.2, "initial-state_shift_in_r²SCAN_eV": -0.61, "of_which_the_change_from_the_perfect_film_eV": -0.46, "shift_with_the_hole_eV": {"r²SCAN": -0.73, "LAK": -0.74, "HSE06": -0.77}}, {"line": "Ga 2p of atom 43", "is": "the nearest metal to an H on metal", "neighbours": "O at 1.84, 1.86 and 1.96 Å; H at 1.57 Å; nearest metal In at 2.76 Å", "from_the_defect_Å": 1.57, "in_the_perfect_film": "O at 1.80, 1.82, 1.91 and 1.96 Å; nearest metal Zn at 2.72 Å", "moved_from_there_Å": 0.87, "initial-state_shift_in_r²SCAN_eV": 0.09, "of_which_the_change_from_the_perfect_film_eV": -0.35, "shift_with_the_hole_eV": {"r²SCAN": -0.13, "LAK": -0.11, "HSE06": -0.14}}], "other_atoms_within_4_Å": {"columns": "the atom (and its neighbours), its distance from the defect in Å, its initial-state shift in r²SCAN, and the change in that from the perfect film, in eV", "rows": ["O 159 (In2Ga) 2.40 -0.59 -0.09", "Ga 46 (4 O) 2.49 -0.15 0.03", "O 135 (In2GaZn) 2.65 0.12 -0.36", "In 21 (5 O) 2.70 -0.05 -0.02", "O 76 (InGa2) 2.84 0.41 0.01", "O 160 (InGaZn, was In2GaZn) 2.91 0.39 -0.13", "O 154 (Ga2Zn) 3.00 -0.05 0.02", "O 98 (InGaZn) 3.12 -0.60 -0.01", "Ga 28 (4 O) 3.15 -0.61 0.02", "O 146 (In3) 3.49 0.10 -0.03", "O 131 (InGa2) 3.50 0.34 0.01", "O 74 (Ga2Zn) 3.60 -0.55 0.00", "Ga 45 (4 O) 3.77 0.41 0.06", "O 119 (In2Ga) 3.77 -0.39 0.02", "In 5 (5 O) 3.89 0.20 -0.07", "O 149 (In3Zn) 3.95 0.46 0.00", "Zn 51 (5 O) 3.96 -0.73 -0.13"]}, "initial-state_shifts_in_r²SCAN_of_the_cell's_96_O": {"mean_change_from_the_perfect_film_of_the_12_within_4_Å_eV": -0.08, "greatest_eV": {"here": 1.07, "at_the_same_sites_in_the_perfect_film": 1.04}, "number_over_+0.8_eV": {"here": 3, "at_the_same_sites_in_the_perfect_film": 4}}, "rough_addition_to_the_shifts_beside_the_defect_if_it_were_alone,_with_no_background_or_free_carriers,_as_a_point_charge_in_the_film's_calculated_static_permittivity_eV": -0.25, "mean_seconds_for_one_hole_on_16_vCPUs,_with_the_last_two_starting_from_r²SCAN's_orbitals": {"the start in PBEsol": 268, "r²SCAN": 470, "LAK": 461, "HSE06": 2664}, "run_times": ["r²SCAN ground state, with core levels and field gradients, in VASP, 2 runs (168 to 169 atoms): 827 to 962 s each on 16 vCPUs (AMD EPYC).", "single points with a core hole in r²SCAN, then LAK, then HSE06, in VASP, 2 runs (169 atoms): 2,491 to 5,240 s each on 16 vCPUs (AMD EPYC, Intel Xeon).", "LAK ground state, with core levels and field gradients, in VASP (169 atoms): 999 s on 16 vCPUs (AMD EPYC).", "HSE06 ground state, with core levels and field gradients, in VASP (169 atoms): 3,053 s on 16 vCPUs (AMD EPYC)."]}